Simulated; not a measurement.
{"formula": "Y2Pd2Al", "space_group": "C2/c", "property": "orbital make-up of the electronic states", "method": {"name": "r²SCAN, with Löwdin's projections of the states", "program": "our DFT code", "known_error": "In our tests on 61 crystals, our DFT code and VASP agreed within 0.05 eV on a centre and 1 point on a share nine times in ten, but another choice of orbitals often changes a share by 10 to 60% of itself, and typically moves a centre by 0.1 eV, or by 0.3 for an early metal's d and 0.7 for a metal's p."}, "notes": ["Our DFT code projects the states on free atoms' orbitals, made orthogonal by Löwdin's method, and our own script averages over energy, so counts and shares are approximate.", "A shell's centre is the mean energy of the middle 80% of its filled states, over all its element's atoms, and its marks are the means around their 10% and 90% points. Its count includes its share of the bonds, so a formally empty shell has one too.", "Energies are from the Fermi level, and states are counted down to −12 eV, or −17 for Y 4d and Al 3p. A shell may have gaps between its marks, so its centre is a mean and needn't be a level. Weight in a distant band can pull a mark far out, and the centre too.", "Densities of states are of both spins, and are converged to about 5%, except beside narrow peaks and in dips. Those at the Fermi level are averaged over about 0.1 eV, so beside a steep edge they take in its tail.", "The rest of the states lies in shells that aren't named, such as most elements' outer s, or in no orbital, as between the atoms. Most metals' empty p shells aren't projected on, so their neighbours' counts and shares take in part of that weight.", "The d shell of Y is wide enough to take in part of the neighbours' states, so its weight in the filled states and at the Fermi level can be too high."], "caution": "The crystal's structure or ground state is in some doubt; see the notes after the results.", "values": {"filled_shells": {"Y 4d": {"electrons_per_atom": 1.9, "centre_eV": -2.28, "lower_mark_eV": -5.0, "upper_mark_eV": -0.3}, "Pd 4d": {"electrons_per_atom": 9.3, "centre_eV": -3.69, "lower_mark_eV": -4.7, "upper_mark_eV": -2.5}, "Al 3p": {"electrons_per_atom": 2.4, "centre_eV": -2.44, "lower_mark_eV": -4.8, "upper_mark_eV": -0.3}}, "states_at_the_fermi_level_per_eV_per_atom": 0.59, "mean_states_per_eV_per_atom_in_ranges_from_the_fermi_level": {"−1.5 to 0 eV": 0.52, "−0.3 to 0 eV": 0.6, "0 to 0.3 eV": 0.63, "0 to 1.5 eV": 0.82}, "shares_at_the_fermi_level_percent": {"Y 4d": 51, "Al 3p": 24, "Pd 4d": 12, "the rest": 14}, "states_at_the_fermi_level_per_eV_per_atom_of_its_element": {"Y 4d": 0.75, "Pd 4d": 0.18, "Al 3p": 0.7}}, "structure": {"cell": {"a": 9.816, "b": 5.543, "c": 7.911, "beta": 104.38}, "sites": [["Y", "8f", 0.1498, 0.1454, 0.1499], ["Pd", "8f", 0.129, 0.3673, 0.5], ["Al", "4e", 0, 0.6564, 0.25]], "relaxed_in": "r²SCAN", "starting_structure": "a calculated one from the Alexandria database"}, "ground_state": {"method": "r²SCAN", "program": "our DFT code", "energy_above_hull_meV_per_atom": 24, "magnetic_order": "none"}, "notes_on_the_results": {"notes": ["Within 1.5 eV of the Fermi level the density of states, per eV and atom and averaged over about 0.1 eV, is highest (1.13) at +0.60 eV. Within 1.5 eV of the Fermi level it is lowest (0.37) at the lower end of that range.", "The remaining notes are on the crystal's structure and ground state.", "Learned potentials relaxed some other structures of this formula and put them higher, and DFT didn't calculate them, so one may still be lower."]}, "run_times": {"this_property": ["Our DFT code, r²SCAN single point with density of states (10 atoms, 320 k-points, 1,764-point k-mesh for the density of states): 43 s on 16 vCPUs (AMD EPYC)."]}}